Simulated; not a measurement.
{"formula": "Sn2SiS4", "space_group": "P2_1/c", "property": "Seebeck coefficient against doping and temperature", "of": {"carriers": "holes"}, "method": {"name": "Boltzmann equation at a constant relaxation time, on r²SCAN's bands with spin–orbit coupling and without rVV10", "program": "The DFT code and BoltzTraP2 26.3.1", "known_error": "In our only tests with gaps over 1 eV in r²SCAN, on three oxides and TiCoSb, whose gaps reach 2.2 eV, it fell short of all 14 measured coefficients, typically by a third. Our checks add no k-points between the lines that a note describes, so a value can occasionally be off by several times what they show, above all where many bands cross near an edge, as in a supercell."}, "notes": ["Each mass is that of one parabolic band with as many holes and the same conductivity or Seebeck coefficient.", "The values without an axis are for grains of all orientations side by side. In so low a symmetry the axes are the conductivity's principal ones, which are found anew at each doping and temperature.", "While one sign of carrier conducts, the coefficient depends on how the relaxation time changes with energy, and not on its length. The second set of values has scattering in proportion to the density of states, which in doped crystals missed measurements by more, nearly always falling short, and sometimes had the wrong sign.", "The highest power factor is sought among the dopings of 10¹⁷ to 10²¹ per cm³ that give the coefficient the carriers' own sign, and leave the Fermi level within 0.5 eV of the gap.", "Doping only moves the Fermi level in the static crystal's bands, which is crude at 10²¹ per cm³. Phonon drag and polarons are left out, and whether the crystal can be so doped or so heated isn't calculated.", "The remaining notes are on the crystal's structure and ground state.", "The gap in r²SCAN+rVV10 is typically 20 to 30% too narrow, by our tests."], "values": {"net_doping_per_cm3": [1e+18, 1e+19, 1e+20, 1e+21], "seebeck_coefficient_microvolt_per_K": {"300 K": [606, 409, 226, 87], "600 K": [708, 510, 314, 127], "900 K": [748, 549, 351, 156]}, "seebeck_coefficient_with_scattering_by_density_of_states_microvolt_per_K": {"300 K": [532, 335, 151, 50], "600 K": [638, 440, 247, 82], "900 K": [694, 496, 299, 115]}, "seebeck_coefficient_by_axis_microvolt_per_K": {"best conducting": {"300 K": [608, 412, 235, 96], "600 K": [718, 520, 324, 130], "900 K": [751, 553, 354, 155]}, "second": {"300 K": [595, 398, 209, 67], "600 K": [682, 484, 288, 108], "900 K": [726, 528, 330, 176]}, "third": {"300 K": [616, 419, 230, 84], "600 K": [712, 514, 318, 136], "900 K": [762, 563, 366, 139]}}, "conductivity_over_relaxation_time_1e18_per_ohm_m_s": {"300 K": [0.018, 0.18, 1.7, 15], "600 K": [0.015, 0.15, 1.4, 12], "900 K": [0.012, 0.12, 1.2, 10]}, "conductivity_over_relaxation_time_by_axis_1e18_per_ohm_m_s": {"best conducting": {"300 K": [0.027, 0.26, 2.5, 27], "600 K": [0.023, 0.23, 2.3, 21], "900 K": [0.019, 0.19, 1.9, 17]}, "second": {"300 K": [0.017, 0.17, 1.6, 10], "600 K": [0.011, 0.11, 1.1, 8.1], "900 K": [0.0082, 0.081, 0.79, 6.8]}, "third": {"300 K": [0.011, 0.11, 1.1, 9.5], "600 K": [0.0093, 0.093, 0.91, 7.9], "900 K": [0.0077, 0.077, 0.76, 6.3]}}, "fermi_level_below_the_valence_band_top_eV": {"300 K": [-0.12, -0.06, 0.01, 0.12], "600 K": [-0.3, -0.18, -0.06, 0.1], "900 K": [-0.51, -0.33, -0.15, 0.06]}, "conductivity_mass_in_electron_masses": {"300 K": [1.5, 1.6, 1.6, 1.8], "600 K": [1.9, 1.9, 2.0, 2.3], "900 K": [2.4, 2.4, 2.4, 2.8]}, "seebeck_mass_in_electron_masses": {"300 K": [2.4, 2.4, 2.6, 3.1], "600 K": [2.6, 2.6, 2.6, 2.4], "900 K": [2.4, 2.4, 2.4, 2.2]}, "highest_power_factor_over_relaxation_time_1e10_W_per_m_K2_s": {"300 K": 14, "600 K": 23, "900 K": 25}, "doping_at_that_power_factor_per_cm3": {"300 K": 6e+20, "600 K": 6e+20, "900 K": 7e+20}, "seebeck_coefficient_at_that_power_factor_microvolt_per_K": {"300 K": 120, "600 K": 173, "900 K": 189}, "gap_of_these_bands_eV": 2.17}, "structure": {"cell": {"a": 8.238, "b": 8.309, "c": 11.225, "beta": 117.19}, "sites": [["Sn", "4e", 0.0059, 0.2409, 0.3932], ["Sn", "4e", 0.4503, 0.1519, 0.6955], ["Si", "4e", 0.2946, 0.7152, 0.48], ["S", "4e", 0.0652, 0.6313, 0.9139], ["S", "4e", 0.2469, 0.5364, 0.599], ["S", "4e", 0.3037, 0.6199, 0.3058], ["S", "4e", 0.4516, 0.1792, 0.3961]], "relaxed_in": "r²SCAN+rVV10", "starting_structure": "a calculated one from the Materials Project"}, "ground_state": {"method": "r²SCAN+rVV10", "program": "dft", "energy_above_hull_meV_per_atom": 6, "magnetic_order": "none"}, "notes_on_the_results": {"notes": ["The bands have a gap of 2.17 eV, against a gap of 2.20 eV without spin–orbit coupling.", "Within 0.3 eV of their top, the valence bands have maxima at a point near k = (0.44, 0, 0.17) (2 valleys), at the zone-boundary point k = (0.5, 0, 0) (one valley, 0.09 eV lower) and at a point near k = (0.25, 0.4, 0.03) (4 valleys, 0.27 eV lower). Here k is in the reciprocal axes of the conventional cell. Valleys with a barrier of under 15 meV between them count as one. Where two bands cross, the interpolation can make the crossing look like a valley.", "The sums count the calculated bands' states within 1.2 eV of the band edges, with BoltzTraP2's limit on the Fermi function's argument (fd._FD_XMAX) set to 60. For the second set, our script finds the mean squared velocity at each energy in bins of 0.005 meV, on up to eight randomly shifted k-meshes.", "BoltzTraP2 interpolated the bands from 1,743 k-points that symmetry leaves distinct, and misses further points near the edges by about 1 meV. The crystal's lattice planes lie up to 10.0 Å apart, so each k-point near a band edge was put on a line of 16 across the zone, at right angles to those planes. As a check, the sums were repeated with lines of half as many, and with a Fourier series that is smoother from one line to the next, each time with other random shifts. That changes the given tables of Seebeck coefficients and conductivities by 3% or less, with a coefficient's size taken as at least 86 μV/K and at most 500."]}, "run_times": {"this_property": ["r²SCAN single point (28 atoms, 18 k-points): 15 s on 4 vCPUs (AMD EPYC).", "r²SCAN single point (28 atoms, 60 k-points): 10 s on 16 vCPUs (AMD EPYC).", "r²SCAN single point with band energies, 5 runs (28 atoms, 18 k-points): from 9 s (bands at 10 k-points) to 20 s (bands at 52 k-points) on 16 vCPUs (AMD EPYC), summing to 64 s.", "r²SCAN+SOC single point with band energies, 4 runs (28 atoms, 18 k-points): from 38 s (bands at 22 k-points) to 2.9 min (bands at 119 k-points) on 16 vCPUs (AMD EPYC), summing to 8.3 min.", "r²SCAN+SOC single point with band energies, 8 runs (28 atoms, 18 k-points): from 2.6 min to 7.2 min (both of those: bands at 174 k-points) on 16 vCPUs (Intel Xeon), summing to 36 min.", "BoltzTraP2, band interpolation and Boltzmann transport, 3 runs (28 atoms, 21 bands): from 17 s (874 irreducible k-points) to 28 s (1,743 irreducible k-points) on 4 vCPUs (AMD EPYC), summing to 67 s.", "BoltzTraP2, band interpolation and search for valleys (28 atoms, 21 bands, 362 irreducible k-points): 2 s on 4 vCPUs (AMD EPYC).", "Together these used 12 vCPU-hours."]}}